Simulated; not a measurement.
{"formula": "MgAg5Au6", "space_group": "Cmmm", "property": "relaxed structure and formation energy", "method": {"name": "r²SCAN", "program": "dft", "known_error": "On alloys and other crystals with few anions or none in our tests, it missed measured formation enthalpies by 0.05 eV per atom and volumes by 1.5% on average. Its competing phases and elements may have used any of our builds. Put on one zero, their energies agreed within 0.13 meV per atom in nine of ten, but about one magnetic run in fifty ended in another state."}, "notes": ["A learned potential took the relaxation's first steps, and DFT finished it. No distortion of lower symmetry was looked for, except any that an order of spins or orbitals brings, so the crystal may be unstable against one.", "The values with spin–orbit coupling rest on a further run, with no atom moved. All the others leave it out.", "The hull is built from a list of measured and predicted phases of these elements, in the same method. Most of those were relaxed by a learned potential and then loosely by DFT, which in a few left the potential's cell as it was.", "In our tests the cohesive energies of 22 transition metals missed by 0.4 eV per atom on average, and a compound carries its elements' errors in proportion.", "The states at the Fermi level are averaged over about 0.1 eV.", "A label such as Ag1 counts that element's sites, in the structure's order.", "The formation energy is relative to hcp Mg, fcc Ag and fcc Au.", "Our list of phases has no other structure of this formula, so none was compared."], "values": {"formation_energy_eV_per_atom": -0.172, "energy_above_hull_meV_per_atom": 10, "cohesive_energy_eV_per_atom": 3.22, "band_gap_eV": 0.0, "states_at_fermi_level_per_eV_per_atom": 0.27, "unenhanced_sommerfeld_coefficient_mJ_per_K2_per_mol_of_atoms": 0.63, "density_g_per_cm3": 13.94, "volume_Å3_per_atom": 17.33, "magnetic_order": "none", "formation_energy_with_spin_orbit_eV_per_atom": -0.171, "band_gap_with_spin_orbit_eV": 0.0, "states_at_fermi_level_with_spin_orbit_per_eV_per_atom": 0.27, "dimensions_of_bonding": 3, "is_polar": false, "nearest_neighbours_Å": {"Mg–Au": 2.86, "Ag–Au": 2.88, "Ag–Ag": 2.89}, "neighbours": {"Mg": "8 Au (4 at 2.86 and 4 at 2.89 Å) and 4 Ag at 2.92 Å [cuboctahedron]", "Ag1": "8 Au (4 at 2.90 and 4 at 2.94 Å) and 4 Ag at 2.90 Å [cuboctahedron]", "Ag2": "8 Au (2 at 2.88, 4 at 2.89 and 2 at 2.90 Å), 2 Ag at 2.89 Å and 2 Mg at 2.92 Å [cuboctahedron]", "Ag3": "4 Ag (2 at 2.90 and 2 at 2.92 Å) and 8 Au (4 at 2.90, 2 at 2.93 and 2 at 2.94 Å) [cuboctahedron]", "Au1": "2 Mg at 2.86 Å, 6 Ag (2 at 2.88 and 4 at 2.94 Å) and 4 Au at 2.90 Å [cuboctahedron]", "Au2": "1 Mg at 2.89 Å, 7 Ag (2 at 2.89, 4 at 2.90 and 1 at 2.93 Å) and 4 Au (2 at 2.90 and 2 at 2.93 Å) [cuboctahedron]"}, "lowest_mixture_of_other_formulas": [{"formula": "Ag4Au3", "space_group": "Immm", "share_of_atoms": 0.467, "formation_energy_eV_per_atom": -0.074, "structure_is_from": "Alexandria"}, {"formula": "MgAu3", "space_group": "Cmcm", "share_of_atoms": 0.333, "formation_energy_eV_per_atom": -0.408, "structure_is_from": "the Materials Project"}, {"formula": "Ag3Au", "space_group": "Pm-3m", "share_of_atoms": 0.2, "formation_energy_eV_per_atom": -0.059, "structure_is_from": "the Materials Project"}], "energy_above_that_mixture_meV_per_atom": 10}, "structure": {"cell": {"a": 4.102, "b": 12.383, "c": 8.189}, "sites": [["Mg", "2a", 0, 0, 0], ["Ag", "2d", 0, 0, 0.5], ["Ag", "4i", 0, 0.3322, 0], ["Ag", "4j", 0, 0.3341, 0.5], ["Au", "4l", 0, 0.5, 0.2426], ["Au", "8n", 0, 0.1653, 0.249]], "relaxed_in": "r²SCAN", "before_relaxation": {"source": "a calculated one from the Alexandria database", "space_group": "Cmmm", "cell": {"a": 4.175, "b": 12.404, "c": 8.281}, "sites": [["Mg", "2a", 0, 0, 0], ["Ag", "2d", 0, 0, 0.5], ["Ag", "4i", 0, 0.3328, 0], ["Ag", "4j", 0, 0.3342, 0.5], ["Au", "4l", 0, 0.5, 0.2438], ["Au", "8n", 0, 0.1654, 0.2488]]}}, "notes_on_the_results": {"notes": ["The relaxed crystal is itself among the listed phases, one from Alexandria.", "No lower state came from starting with parallel spins."]}, "run_times": {"relaxation_and_ground_state": ["The learned potential PET-MAD, first guess at the structure, which DFT may not use (12 atoms): 12 s on 4 vCPUs (AMD EPYC).", "r²SCAN single point, 4 runs (12 atoms): from 16 s (48 k-points, spin-polarised) to 27 s (144 k-points, spin-polarised, light settings) on 4 vCPUs, summing to 82 s.", "r²SCAN single point (12 atoms, 432 k-points): 10 s on 16 vCPUs (AMD EPYC).", "r²SCAN relaxation, 2 runs (12 atoms): 13 s (225 k-points, 6 steps) and 21 s (432 k-points, 5 steps) on 16 vCPUs (AMD EPYC).", "r²SCAN single point with band energies (12 atoms, 240 k-points, bands at 187 k-points): 18 s on 16 vCPUs (AMD EPYC).", "r²SCAN single point with density of states (12 atoms, 96 k-points, 768-point k-mesh for the density of states): 12 s on 16 vCPUs (AMD EPYC).", "r²SCAN+SOC single point with density of states (12 atoms, 96 k-points, 768-point k-mesh for the density of states): 45 s on 16 vCPUs (AMD EPYC).", "Together these used 38 vCPU-minutes."]}}